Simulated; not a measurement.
{"molecule": "GaMe(AsH3)", "what": "The cross section and rate for the ionisation of (arsine)(methyl)gallium by electrons, with its polarisability, in the gas", "formula": "CH6AsGa", "ligands": {"Me": "methyl", "AsH3": "arsine"}, "about": "Each species is calculated as one molecule in vacuum, in its lowest form found. Molecules are chosen to fill series, and some have never been made.", "series": ["The ions of MMe(AsH3), in the gas", "The ions of Ga(AsH3)X, in the gas", "The ions of GaMeL (L neutral), in the gas", "The ions of GaMeₙ(AsH3), in the gas"], "method": {"structure": "The lowest form found of the neutral, a singlet, from starts that the learned potential OrbMol-v2 proposed. It was relaxed in ωB97X-D3(BJ), in PySCF.", "cross_section": "The binary-encounter-Bethe (BEB) model of Kim and Rudd (Phys. Rev. A 50, 3954), a formula with no fitted constant, on the binding and kinetic energies of Hartree–Fock orbitals from PySCF 2.15.1. Those are in def2-TZVP. The level with the largest share (98%) of the orbital that ωB97X-D3(BJ)'s ion lacks is moved to ωB97M-V's vertical ionisation energy, as is any that lies above that, and the others keep Hartree–Fock's energies, which are often too deep. The rates depend strongly on those levels, so they're rougher than the peak. It's the total over all the ions that a collision gives, but leaves out excitation followed by autoionisation. Orbitals of like energies are listed together. Atoms beyond Ne have that basis uncontracted, and SBKJC core potentials, after Huo and Kim (Chem. Phys. Lett. 319, 576). Ionisation from those cores is left out.", "on_G₀W₀'s_levels": "The same sum, on ωB97X-D3(BJ)'s orbitals in that basis, with their binding energies from PySCF's G₀W₀ (density-fitted, by analytic continuation), and with no level moved. Each estimates a band of the photoelectron spectrum, without spin–orbit coupling, though beyond about 20 eV a real band often breaks up into satellites. Levels that DFT puts deeper than 40 eV only keep DFT's energies, and are marked so. A level's make-up is Löwdin's, in the free atoms' orbitals.", "dipole_and_polarisability": "ωB97M-V without its VV10 term, in PySCF, with all electrons in x2c-TZVPPall and diffuse functions. The polarisability is the electronic part alone, from the dipole in small static fields."}, "checks_against_measurements": ["On 13 measured peak cross sections of main-group molecules (etchants, CO2 and halides of Si, Ga, Ge and Sn), BEB on Hartree–Fock's levels is off by a mean of 1.54 Å² (20.6%), and it misses the limits that were set beforehand (20% in values, 50% in their differences, and 85% of those with the right sign). Its mean signed error is -9.8%, and its largest is 3.71 Å². Its differences between related molecules are 38% off, and 10 of the 11 that are clearly not zero have the right sign. On those 13, BEB on G₀W₀'s levels is off by 22.7%, and misses the limits too. On 7 more (alcohols, oxides of nitrogen and C2H2), which are too few to judge, the two are off by 12.5% and 20.6%, or 16.1% and 19.5% with a rough value for SiMe4.", "The rates, and the cross sections away from the peak, aren't checked.", "On 240 measured photoelectron bands up to 20 eV, of 50 small closed-shell molecules with no metal (matched in order), G₀W₀ is off by a mean of 0.24 eV (1.6%) and at most 1.0 eV, which passes the limit of 3% that was set beforehand. On 58 measured first bands of closed shells, many with heavy atoms, G₀W₀ is off by a mean of 0.15 eV (1.3%) and at most 0.5 eV, which passes the limit of 3% that was set beforehand. Radicals' aren't checked.", "On 16 measured polarisabilities (of hydrides, halides, three metallocenes and OsO4), ωB97M-V is off by a mean of 0.31 Å³ (3.6%), which passes the limit of 6% that was set beforehand, as do its trends. It had no case like this one, so this counts as unchecked."], "vertical_ionisation_energy_eV": {"ωB97M-V": 7.48, "PBE0-D3(BJ)": 7.33, "r²SCAN-D4": 7.33, "B2GP-PLYP-D3(BJ)": 7.4, "CCSD(T)": 7.53}, "Hartree–Fock_orbitals_[binding_eV,kinetic_eV,electrons]": [[7.4, 22.7, 2, "moved to the ionisation energy"], [10.5, 18.0, 2], [13.4, 19.9, 2], [13.9, 18.0, 4], [14.5, 22.3, 4], [23.4, 10.9, 2], [24.6, 34.7, 2], [30.9, 351.8, 10], [122.1, 166.7, 6], [178.2, 88.7, 2], [304.2, 435.9, 2]], "BEB_cross_section_Å²": {"8 eV": 0.168, "10 eV": 0.831, "12 eV": 1.64, "15 eV": 3.1, "20 eV": 6.05, "30 eV": 9.51, "50 eV": 11.8, "70 eV": 12.0, "100 eV": 11.2, "200 eV": 8.56, "500 eV": 5.01, "1000 eV": 3.07}, "its_peak": {"eV": 62, "Å²": 12.0}, "BEB_rate_coefficient_for_Maxwellian_electrons_m³_per_s": {"kT = 2 eV": {"value": 9.5e-16, "with_the_methods'_highest_and_lowest_ionisation_energies": [9.2e-16, 1e-15]}, "kT = 3 eV": {"value": 5.1e-15, "with_the_methods'_highest_and_lowest_ionisation_energies": [5e-15, 5.4e-15]}, "kT = 5 eV": {"value": 2.5e-14, "with_the_methods'_highest_and_lowest_ionisation_energies": [2.4e-14, 2.6e-14]}, "kT = 10 eV": {"value": 1e-13, "with_the_methods'_highest_and_lowest_ionisation_energies": [1e-13, 1e-13]}}, "on_G₀W₀'s_levels": {"G₀W₀_levels_[binding_eV,kinetic_eV,electrons,make-up]": [[7.5, 26.5, 2, "32% Ga 4s, 31% Ga 4p"], [10.3, 18.5, 2, "54% As 4p"], [13.1, 20.2, 2, "41% H 1s, 25% C 2p"], [13.1, 22.4, 4, "37% C 2p, 29% H 1s"], [13.7, 18.8, 4, "44% H 1s, 28% As 4p"], [21.1, 33.8, 2, "38% H 1s, 32% C 2s"], [21.3, 21.5, 2, "40% As 4s, 35% H 1s"], [25.3, 351.9, 10, "99% Ga 3d"], [104.3, 165.7, 6, "100% Ga 3p", "DFT's"], [155.1, 87.9, 2, "100% Ga 3s", "DFT's"], [278.3, 435.5, 2, "99% C 1s", "DFT's"]], "BEB_cross_section_Å²": {"8 eV": 0.152, "10 eV": 0.758, "12 eV": 1.58, "15 eV": 3.35, "20 eV": 6.43, "30 eV": 10.2, "50 eV": 12.6, "70 eV": 12.8, "100 eV": 12.0, "200 eV": 9.21, "500 eV": 5.42, "1000 eV": 3.34}, "its_peak": {"eV": 62, "Å²": 12.8}, "BEB_rate_coefficient_for_Maxwellian_electrons_m³_per_s": {"kT = 2 eV": 9.3e-16, "kT = 3 eV": 5.2e-15, "kT = 5 eV": 2.6e-14, "kT = 10 eV": 1.1e-13}, "agreement": "Its first level, at 7.48 eV, is within 1% of ωB97M-V's vertical ionisation energy. Its peak is 7% above that on Hartree–Fock's levels, and its rate at kT = 3 eV is 2% above theirs."}, "in_ωB97M-V": {"dipole_moment_D": 1.36, "mean_polarisability_Å³": 13.8}, "atoms_in_ωB97X-D3(BJ)_Å": "Ga 0.000 0.000 0.000; C 1.495 0.490 1.324; H 1.629 -0.269 2.103; H 2.443 0.570 0.778; H 1.327 1.452 1.825; As -1.538 0.396 2.697; H -1.395 1.852 3.080; H -0.804 -0.113 3.917; H -2.915 0.249 3.304", "run_times": ["ωB97X-D3(BJ) relaxations of a neutral species, with its vibrations, and its single points in four functionals and with spin–orbit coupling, and its ions at that structure, its Hartree–Fock orbitals and its dipole in small fields, in PySCF (9 atoms): 745 s on 4 vCPUs (AMD EPYC).", "ωB97X-D3(BJ) single points of a neutral and its cation, with the neutral's Hartree–Fock orbitals and G0W0 levels, in PySCF (9 atoms): 59 s on 4 vCPUs (AMD EPYC)."]}